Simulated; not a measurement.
{"material": "amorphous Al₃₉Si₃₁Hf₂₁Zr₉ oxynitride with 44% N", "nominal_atomic_percent": {"Al": 15.73, "Hf": 8.47, "N": 26.25, "O": 33.41, "Si": 12.5, "Zr": 3.63}, "how_its_cells_were_made": "The learned potential PET-MAD-S 1.6 cooled 6 melts of about 99 atoms (starting temperature 3900 to 4400 K) at 85 to 97 K/ps, with its pressure corrected to DFT's, to 45% of their starting temperature, and then to 300 K in a few ps. VASP, in r²SCAN+rVV10 without spin, then relaxed each glass's atoms and volume at 0 K. Springs kept the hot anions from pairing. So fast a quench leaves more disorder than a real glass has, and the composition may really crystallise or unmix.", "cell": "Number 4 of 6. One cell's values scatter about the glass's.", "atoms_in_the_cell": {"Al": 16, "Hf": 9, "N": 26, "O": 33, "Si": 12, "Zr": 3}, "structure": {"method": "A learned potential's quench, last relaxed in r²SCAN+rVV10 by our DFT code.", "cubic_cell_side_angstrom": 10.575, "positions_angstrom": {"Al": [[1.67, 0.28, 6.06], [8.77, 5.68, 7.92], [3.07, 1.38, 8.48], [5.55, 2.78, 7.46], [10.53, 1.62, 3.53], [10.34, 0.84, 0.02], [9.2, 8.66, 3.19], [4.68, 4.46, 2.15], [3.92, 4.56, 5.18], [5.45, 4.08, 9.94], [8.22, 0.57, 6.34], [4.72, 9.9, 7.77], [1.58, 7.7, 3.06], [3.56, 6.69, 0.68], [2.72, 0.3, 3.58], [0.19, 7.26, 8.71]], "Hf": [[5.32, 9.09, 0.27], [5.83, 6.52, 7.31], [8.12, 8.93, 9.04], [9.94, 4.22, 10.48], [1.21, 6.4, 5.69], [5.07, 1.28, 4.95], [7.06, 5.86, 4.53], [8.01, 2.11, 9.04], [1.62, 4.58, 2.64]], "N": [[8.58, 9.55, 7.16], [4.14, 1.26, 3.1], [5.98, 0.26, 1.08], [8.54, 0.27, 10.21], [3.44, 4.36, 3.44], [0.13, 0.83, 1.87], [6.78, 10.45, 5.1], [1.72, 1.6, 7.34], [1.25, 3.97, 0.7], [2.71, 5.25, 6.39], [9.01, 1.4, 4.7], [2.39, 7.78, 4.76], [10.18, 7.08, 6.94], [8.2, 10.09, 2.64], [8.53, 4.44, 4.04], [3.95, 4.85, 0.41], [7.31, 8.58, 0.55], [9.13, 5.2, 1.54], [1.14, 10.07, 10.5], [5.0, 4.49, 8.08], [0.44, 6.09, 3.73], [6.7, 1.89, 3.28], [6.27, 5.26, 2.7], [3.4, 10.39, 5.3], [4.93, 8.57, 6.51], [7.16, 2.12, 6.82]], "O": [[9.46, 1.55, 7.38], [3.22, 10.13, 8.77], [6.1, 2.53, 9.28], [0.71, 9.57, 6.68], [7.47, 6.9, 8.45], [2.29, 6.63, 1.86], [2.27, 9.54, 2.51], [0.12, 8.55, 2.21], [1.26, 0.83, 4.41], [4.63, 1.12, 7.51], [0.41, 3.3, 3.46], [5.2, 7.21, 1.08], [5.3, 5.69, 5.47], [4.13, 6.76, 8.36], [5.9, 9.41, 8.96], [5.51, 3.0, 1.36], [7.15, 7.63, 5.52], [5.04, 8.58, 4.05], [4.69, 3.04, 5.75], [8.41, 7.01, 3.15], [10.14, 5.71, 9.18], [3.33, 8.41, 0.08], [8.56, 3.98, 8.66], [1.77, 7.87, 8.77], [9.74, 8.77, 4.79], [6.82, 4.97, 0.07], [10.52, 3.7, 6.84], [3.2, 2.48, 9.82], [9.74, 8.23, 9.67], [8.51, 2.79, 0.49], [10.57, 2.29, 9.42], [7.73, 5.16, 6.48], [2.28, 4.78, 8.95]], "Si": [[2.21, 9.11, 9.65], [0.29, 2.34, 7.73], [0.91, 9.94, 1.61], [9.89, 8.76, 6.4], [7.75, 0.64, 3.82], [5.46, 1.5, 2.1], [3.44, 5.3, 7.93], [9.49, 5.59, 3.16], [2.62, 3.93, 10.32], [3.75, 8.7, 5.15], [6.16, 8.87, 5.26], [7.65, 10.23, 1.02]], "Zr": [[7.18, 6.54, 1.18], [7.57, 3.64, 2.11], [8.72, 3.3, 5.94]]}}, "density": {"method": "The volume that VASP's r²SCAN+rVV10 gave after the learned potential's quench.", "known_error": "It was 4% from the measured density (root mean square) in 45 oxide glasses and dense films.", "g_per_cm3": 4.97}, "thermal_conductivity": {"method": "Calculated by the harmonic theory of Allen and Feldman, in r²SCAN+rVV10 without spin, by our plane-wave PAW DFT code. That relaxed the cell's atoms again at its volume, to 0.003 eV/Å, and found its force constants by perturbation theory, at 500 eV and Γ. They were interpolated to 4×4×4 wavevectors, with the long-ranged forces of the Born charges. A mode's diffusivity sums its couplings to the others by the heat flux, and we gave that sum's delta function a Gaussian's standard deviation of 1.5 meV, which is four spacings of the lower half of the modes. The modes have Bose–Einstein statistics, and the structure is frozen at every temperature. Anharmonicity, the long free paths of sound waves, any electrons' heat and a film's interfaces are left out.", "known_error": "It usually reads low, and it failed its check on films. For about 55 bulk oxide glasses at room temperature, it gave a median 0.8 of the measured value, and 0.65 to 1.1 for eight in ten. About a quarter of those were measured as diffusivities, which we multiplied by our own heat capacities. For 19 oxide and nitride films the median was 0.8 too, but that range was 0.5 to 1.6, and it predicted the changes between one laboratory's films no better than assuming none. In–Zn and In–Ga–Zn oxides read 0.45 to 0.75, and no oxide of Hf or Zr could be checked. Other temperatures are nearly unchecked, and the cold values can be much lower still, as Si₃N₄'s was at 100 K.", "at_300_k_w_per_m_k": 0.861, "along_x_y_and_z_at_300_k_w_per_m_k": [0.849, 0.818, 0.915], "by_temperature_w_per_m_k": {"100 K": 0.355, "150 K": 0.532, "200 K": 0.673, "250 K": 0.78, "300 K": 0.861, "400 K": 0.969, "500 K": 1.03, "600 K": 1.07}}, "dielectric_response": {"method": "Perturbation theory in r²SCAN+rVV10 by our DFT code, on a shifted 2×2×2 mesh, with the ions' part from the harmonic modes at Γ. One soft mode can dominate that part in a cell.", "known_error": "These weren't themselves checked against measurements. In 356 oxide cells both constants were a median 2% above those of a method in VASP, whose static constant erred by about 25% against measured oxides. That one was 1.6 to 1.8 times too high for five of nine films with much La or Zr, and only 0.4 to 0.6 of the four highest measured constants, those of Nb₂O₅, SrTa₂O₆, LaLuO₃ and a bismuth borate.", "electronic_dielectric_constant": 3.98, "static_dielectric_constant": 11.1, "mean_born_charges_e": {"Al": 2.87, "Hf": 4.27, "N": -2.52, "O": -2.13, "Si": 3.19, "Zr": 4.42}}, "run_times": ["r²SCAN+rVV10 relaxation, perturbation theory with a field and Allen–Feldman sums in our DFT code (99 atoms): 461 s on 16 vCPUs (AMD EPYC)."]}